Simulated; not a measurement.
{"formula": "LaSc3Al4", "space_group": "Pmma", "property": "plasma frequency and Fermi velocity", "method": {"name": "r²SCAN", "program": "The DFT code and BoltzTraP2 26.3.1", "known_error": "In our tests on 28 metals, its plasma frequencies missed the measured ones by 13% in the median and were mostly too high, most of all in the magnets Fe and FeSn, at 1.7 and 2.6 times the measured."}, "notes": ["BoltzTraP2 interpolated the bands from 1903 irreducible k-points. The sums over the Fermi surface are at 300 K, without spin–orbit coupling. The plasma frequency is Drude's, unscreened. All electrons are taken to have one mean free path λ, which isn't calculated. Correlations that make electrons heavier are left out."], "structure": {"cell": {"a": 9.884, "b": 6.617, "c": 5.234}, "sites": [["La", "2a", 0, 0, 0], ["Sc", "2b", 0, 0.5, 0], ["Sc", "2e", 0.25, 0, 0.4095], ["Sc", "2f", 0.25, 0.5, 0.3628], ["Al", "4h", 0, 0.2828, 0.5], ["Al", "4k", 0.25, 0.2832, 0.8566]], "relaxed_in": "r²SCAN", "starting_structure": "a calculated one from the Alexandria database"}, "values": {"plasma_frequency_eV": 2.64, "rms_fermi_velocity_1e5_m_per_s": 3.13, "resistivity_times_mean_free_path_1e-16_ohm_m2": 23.8, "lowest_plasma_frequency_eV": 2.4, "highest_plasma_frequency_eV": 2.94, "resistivity_times_mean_free_path_along_best_axis_1e-16_ohm_m2": 20.5, "resistivity_times_mean_free_path_along_worst_axis_1e-16_ohm_m2": 28.4}, "ground_state": {"method": "r²SCAN", "program": "dft", "energy_above_hull_meV_per_atom": 72, "magnetic_order": "none"}, "notes_on_the_results": {"notes": ["The plasma frequency is 2.94 eV along b, 2.56 along c and 2.40 along a, with a root mean square of 2.64. On their own k-mesh, these sums have 0.58 states per eV and atom at the Fermi level.", "The resistivity times λ is 20.5 × 10⁻¹⁶ Ω m² along b, 23.9 along c and 28.4 along a, with a harmonic mean of 23.8."]}, "run_times": {"this_property": ["r²SCAN single point with band energies, 10 runs (16 atoms, 120 k-points): from 11 s (bands at 52 k-points) to 54 s (bands at 320 k-points) on 16 vCPUs, summing to 5.1 min.", "BoltzTraP2, band interpolation and Boltzmann transport, 5 runs (16 atoms): from 3 s (8 bands, 52 irreducible k-points) to 20 s (9 bands, 1,903 irreducible k-points) on 4 vCPUs (AMD EPYC), summing to 34 s.", "Together these used 84 vCPU-minutes."]}}